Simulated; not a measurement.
{"formula": "SrSnO3", "space_group": "Imma", "property": "point defect", "of": {"defect": "Sn on Sr's site"}, "method": {"name": "HSE06 supercell at one k-point, with the atoms relaxed from where r²SCAN left them after a search in PBEsol, and corrected for its size, with r²SCAN's changes of energy in a larger supercell of 130 atoms", "program": "VASP 6.6.1, with our DFT code for the band gap and the permittivities, and pydefect 0.10.1 for the correction", "known_error": "This sort of defect wasn't checked systematically, but donors' levels deeper than 0.1 eV were 0.3 eV from measured ones on average, and anion vacancies' 0.5 eV; those tests had no larger supercell and no relaxation in the hybrid."}, "notes": ["Charges from +2 to 0 were calculated, in a supercell of 60 atoms whose images lie 9.9 Å apart. There, at one mean-value k-point, away from Γ, VASP relaxed 14 defect structures with PBEsol, and then, with r²SCAN, the best at each charge that the defect held. A relaxation stops, often at its first step in the second functional, once it is predicted to gain under 4 meV more in the first or 8 meV in the second, and that gain is counted. One that runs out of steps may have up to 50 meV left. The size correction (after Kumagai and Oba) uses a static permittivity of 13 to 22 by axis.", "Only the nearest neighbours are listed, so longer bonds may be left out.", "The remaining notes are on the crystal's structure and ground state.", "The gap in r²SCAN is typically 20 to 30% too narrow, by our tests."], "caution": "Some of these results are doubtful; see the notes after them.", "values": {"host_band_gap_eV": 3.47, "stable_charges": [2, 0], "further_charges_may_be_stable": true, "transition_levels": [{"charges": "+2/0", "above_valence_band_eV": 2.37, "below_conduction_band_eV": 1.1}]}, "structure": {"cell": {"a": 5.717, "b": 8.051, "c": 5.763}, "sites": [["Sr", "4e", 0, 0.25, 0.4927], ["Sn", "4a", 0, 0, 0], ["O", "4e", 0, 0.25, 0.9268], ["O", "8g", 0.25, 0.0402, 0.25]], "relaxed_in": "r²SCAN", "starting_structure": "a calculated one from the Materials Project"}, "ground_state": {"method": "r²SCAN", "program": "our DFT code", "energy_above_hull_meV_per_atom": 0, "magnetic_order": "none"}, "notes_on_the_results": {"notes": ["The perfect crystal gains by a distortion that a defect or a carrier set off in another calculation, so it is probably unstable at 0 K, and these numbers are for the undistorted form.", "VASP then relaxed the perfect cell and three of the defect's structures in HSE06, on the same lattice. The perfect cell's atoms hardly moved. The valence-band top is the perfect cell's highest level, moved by r²SCAN's step from its k-point to the true top, and the gap of 3.5 eV is HSE06's by our DFT code. These values leave out spin–orbit coupling, which hardly changes the ground state's gap.", "With r²SCAN, VASP also relaxed the states that are stable or nearly so in a larger supercell, of 130 atoms whose images lie 12.7 Å apart, and corrected them likewise. That changed their energies by −0.04 eV at +2, 0.00 eV at +1 and −0.02 eV at 0. HSE06 wasn't run in that cell, and its energies at those charges are given the same changes.", "As the Fermi level rises through the gap, the defect's charge goes from +2 to 0. (+2/0) lies 2.37 eV above the valence-band top and 1.10 eV below the conduction-band bottom. It takes more than one electron at once (negative U), and there the charge +1 lies 0.26 eV higher. No negative state was found to be stable in the gap.", "Counting from the valence-band top, the study from r²SCAN's energies, in the same gap, has (+2/0) at 2.40 eV.", "At a charge of +2, it has 6 O at 2.08 to 3.09 Å, where Sr had 7 O at 2.50 to 2.90 Å (of which 1 O is now 3.10 Å away). At a charge of 0, it has 6 O at 2.37 to 3.09 Å, where Sr had 7 O at 2.50 to 2.90 Å (of which 1 O is now 2.91 Å away).", "The defect's own relaxation in HSE06 gained 0.01 eV at +2, 0.02 eV at +1 and 0.01 eV at 0.", "The following capture's numbers are only for information, and aren't settled, since one of its two states isn't counted as stable. At a charge of 0 the defect can capture a hole from the valence-band top, which frees 2.11 eV. The atoms then move, by 2.6 amu^½ Å in mass-weighted distance, and give 1.20 eV to phonons, so the emission peaks at 0.91 eV. Of that relaxation, 0.41 eV is the correction for the cell's size, mostly for the ions' polarisation beyond it. The motion and its forces are only those within the cell. By the forces that set off that motion, the phonons' mean energy is 45 meV, and so the Huang–Rhys factor is 27. That makes the band 0.54 eV wide at half its height in the cold, and 0.65 eV at 300 K. The two states' parabolas cross 0.17 eV up, which is the classical barrier to capture without light. Any error in HSE06's gap passes into these energies. This capture is at the level (+1/0), 2.11 eV above the valence-band top and 1.36 eV below the conduction-band bottom. That isn't among the levels above, since the state at a charge of +1 misses being stable by 0.26 eV where it comes nearest. In that state, with one unpaired electron and 62% of the atoms' spin on one Sn and one O, it has 7 O at 2.21 to 3.09 Å, where Sr had 7 O at 2.50 to 2.90 Å, and lies 0.3 Å off the site.", "No run was made at a negative charge, since the search stops where PBEsol shows no level of the defect's own for more electrons, so such a state isn't ruled out.", "HSE06 often makes so wide a gap too narrow, by a few tenths of an eV or, in the widest, by over 2 eV, so levels may lie further from one edge or both than is given, and one just inside the true gap may be missed.", "Another form of this crystal is 4 meV per atom lower, so this one may be unstable to a distortion that this supercell can't hold."]}, "run_times": {"this_property": ["Our DFT code, r²SCAN single point (10 atoms, 4×4×4 k-mesh): 7 s on 4 vCPUs (AMD EPYC).", "Our DFT code, HSE06 single point with band energies (10 atoms, 4×4×4 k-mesh, bands at 1 k-point): 32 s on 16 vCPUs (AMD EPYC).", "Our DFT code, r²SCAN single point with band energies (10 atoms, 5×5×5 k-mesh, bands at 4 k-points): 8 s on 4 vCPUs (AMD EPYC).", "Our DFT code, r²SCAN DFPT Γ-point phonons, permittivity and Born charges with their ground state (10 atoms, 5×5×5 k-mesh, further k-points of its own for the field's response): 25 s on 16 vCPUs (AMD EPYC).", "pydefect, finite-size charge corrections, 14 runs: 2 to 3 s each on 4 vCPUs, summing to 32 s.", "Its runs, timed or not, include those on the perfect crystal, and the semilocal search for the defect's structures."]}}